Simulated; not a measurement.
{"formula": "Rb2BiMg3F12", "space_group": "R-3m", "property": "magnetic ground state among collinear orders", "method": {"name": "r²SCAN", "program": "dft", "known_error": "On insulators without a U in our tests, it told rightly whether a magnet has a net moment or is an antiferromagnet in 124 of 135, missed measured ordered moments by 0.4 μB on average, and gave an order to 9 of 22 that really have none. Its competing phases and elements may have used any of our builds. Put on one zero, their energies agreed within 0.13 meV per atom in nine of ten, but about one magnetic run in fifty ended in another state."}, "notes": ["The moments are spins alone, and a site's is that within a sphere whose radius is about 0.4 of its atom's shortest bond.", "A label such as F1 counts that element's sites, in the structure's order.", "The values leave out spin–orbit coupling."], "caution": "Some of these results are doubtful; see the notes after them.", "structure": {"cell": {"a": 7.328, "c": 18.755}, "sites": [["Rb", "6c", 0, 0, 0.4063], ["Bi", "3a", 0, 0, 0], ["Mg", "9d", 0.5, 0, 0.5], ["F", "18h", 0.1288, 0.8712, 0.1749], ["F", "18h", 0.1463, 0.8537, 0.9429]], "relaxed_in": "r²SCAN", "starting_structure": "a calculated one from the Alexandria database"}, "values": {"magnetic_order": "antiferromagnetic", "kind_of_order_is_decided_in_this_method": false, "net_moment_μB_per_formula_unit": 0.0, "site_moments_μB": {"Bi": [0.14, -0.14], "F1": [0.01, -0.01], "F2": [0.12, -0.12]}, "list_of_orders": [{"order": "the ground state's order (spins opposed in none of the F2–F2 pairs at 4.11 Å and all at 4.14 Å)", "energy_meV_per_magnetic_atom": -0.1}, {"order": "spins opposed in 2/3 of the F2–F2 pairs at 4.11 Å and 2/3 at 4.14 Å", "energy_meV_per_magnetic_atom": -0.1}, {"order": "spins opposed in 2/3 of the F2–F2 pairs at 4.11 Å and 1/3 at 4.14 Å", "energy_meV_per_magnetic_atom": -0.1}, {"order": "parallel spins", "energy_meV_per_magnetic_atom": 0}]}, "ground_state": {"method": "r²SCAN", "program": "dft", "energy_above_hull_meV_per_atom": 82}, "notes_on_the_results": {"notes": ["By their coarse meshes of k-points, the list's energies can be several meV off.", "The magnetic order is undecided, since the lowest states are too close to rank with confidence. One of them has a net moment of 1.0 μB per formula unit, and the values are for another. Spins are parallel out to 4.11 Å, and opposed in all of the F2–F2 pairs at 4.14 Å and in none at 4.29 Å. Each spin is spread over several atoms or lies between them. The spin density's absolute value adds up to 1.12 μB per formula unit, and the moments within atomic spheres, without their signs, to 0.89. The state that counts as parallel spins has a net moment of 1.00 μB per formula unit.", "This is the lowest state found from eight collinear starts. The list's distances and energies, per magnetic atom, are from rougher runs with fewer k-points, on the structure relaxed from parallel spins. With the full k-points, and relaxed only where that promised a gain, this state lies 0.1 meV per magnetic atom below parallel spins. Relaxing this order promised next to no gain, so its structure is the one to which the parallel start relaxed. In the rougher runs, an opposed order at −0.1 meV per magnetic atom has a gap in r²SCAN that is 0.15 eV wider than parallel spins'. The list leaves out the starts that lost their opposed spins, or that were compared only on other k-points. The atoms that count as magnetic here are all of the Bi and half of the F.", "The ground state's band edges weren't searched for again with spin–orbit coupling, so its gap with that may be too wide.", "Where a spin is spread over several atoms, as here, the gap in r²SCAN was typically about half of HSE06's in our tests.", "By the formula's charges, its Bi has a partly filled s shell, so in the real crystal those ions may split into two valences, and have no moments. In our tests the lowest forms of BaBiO₃, SrBiO₃ and BiO₂ had two Bi sites and no moments."]}}